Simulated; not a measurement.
{"material": "amorphous MgAl₂O₄", "defect": "interstitial N", "method": "These results are calculated by density functional theory, in the hybrid HSE06 unless a key names another functional. The film is modelled by 6 periodic cells, with no surface, which were chosen from 8 for a low energy and a wide gap. First the learned potential PET-MAD-S 1.6 quenched them from the melt at about 60 K/ps, with springs to keep hot anions from pairing. r²SCAN then aged each by keeping whichever of over 100 local disturbances lowered it, and r²SCAN+rVV10 relaxed it to zero stress. Plain r²SCAN then relaxed its atoms once more. Each site is a random hollow of a cell. The film only relaxes about the defect, and isn't melted or annealed with it, so an impurity that was there during growth may be bonded otherwise. The search can move the defect by a bond or more, and to another place at each charge. Our plane-wave PAW DFT code relaxed each charge at fixed volume and spin, first in r²SCAN (500 eV) from distorted starts and from the neighbouring charges' structures, and then in HSE06 (450 eV) from the best of those, at the k-point (¼, ¼, ¼), with Γ too for the band edges. Spin–orbit coupling and zero-point motion are left out. Charged cells have Kumagai and Oba's correction, and vertical levels that of Gake et al., both in our own code, with the film's dielectric constants from perturbation theory in r²SCAN, at Γ in one to three of its cells.", "known_error": "In our tests, mostly on vacancies, H and main-group guests in oxides and nitrides, a site's thermodynamic level in HSE06 moved by 0.05 eV in VASP at the same structures (root mean square), by 0.2 in a cell four times as large, and by 0.2 with 60% more starts, which moved a mean of six sites by 0.1. Most hardly moved, and a few by 1 eV or more. Those starts moved HSE06's vertical levels by 0.4 eV, and formation energies in both HSE06 and r²SCAN by 0.2, apart from two sites in Si₃N₄. Where we compared them, HSE06's gaps of such cells lay from about 1.5 eV under measured ones (SiO₂ and AlN) to about 1 over (Nb₂O₅), so whether a level near an edge is in a real film's gap isn't settled.", "check_against_measurements": "In HSE06, eleven vertical levels in amorphous oxides were 0.9 eV from measured absorption, photoemission and detrapping energies (root mean square), which misses our bar of 0.6, though an absorption also has the attraction that these leave out. The error in a change was 1.2 eV, against 2.1 for predicting none. HSE06's thermodynamic levels in two silicate glasses failed against redox potentials in melts: under 80% of pairs were in order, and changes were worse than predicting none. A melt compensates each charge and these cells don't, and the errors follow the defect's charge, by about 1 eV for each unit.", "definitions": "A level is the Fermi level at which two relaxed charges are equal in energy, whatever barrier lies between them. A vertical level keeps the atoms of its first charge, and has no attraction between electron and hole. Each method's edges are its own highest filled and lowest empty levels of the same cell with nothing added. They can be tail states, and they and the film's own traps can lie on the miscoordinated atoms that a fast quench leaves. U is the level at which a charge gains an electron less that at which it loses one. It is given only at sites where every carrier is on or beside the defect, so its mean needn't be the difference of the mean levels. A carrier counts as spread if under about half of it lies in a sphere of 15 atoms' volume. So small a cell can't hold a shallow, hydrogen-like state. A state with no unpaired electron is spin-restricted. Each method has its own state of each charge, which is the lowest that it found, except that one with a spread carrier has to be 0.7 eV lower to count, and one with a carrier trapped elsewhere 0.5 eV. Charges that weren't tried can be lower, as the film itself can trap further carriers. A bond is any contact within 0.45 Å of the covalent radii's sum that no third atom bridges at over 80°. Formation energies have the Fermi level at the method's own valence edge, and exchange atoms with N₂ molecules. They leave out what the glass itself gained, where undoing the defect shows a gain. An atom's spin or share is that in its Voronoi cell.", "charges_tried": ["+1", "0", "−1", "−2", "−3"], "site": "4 of 6", "place_angstrom": [7.36, 4.59, 8.66], "the_host_cells_atoms_by_number_of_bonds_in_r2scan": {"Al": {"4": 17, "5": 12, "6": 1}, "Mg": {"4": 2, "5": 10, "6": 3}, "O": {"3": 31, "4": 28, "5": 1}}, "structure_before_relaxing_made_from_the_r2scan_host": {"lattice_angstrom": [[10.444, 0.222, -0.094], [0.224, 10.214, -0.147], [-0.093, -0.145, 10.696]], "positions_angstrom": {"Al1": [1.56, 7.45, 5.1], "Al2": [9.04, 6.85, 1.68], "Al3": [9.81, 1.46, 1.77], "Al4": [3.2, 3.42, 0.84], "Al5": [8.44, 3.86, 2.87], "Al6": [8.09, 1.88, 8.45], "Al7": [9.81, 1.36, 4.62], "Al8": [7.35, 6.23, 4.12], "Al9": [9.14, 6.56, 6.67], "Al10": [1.12, 4.91, 5.64], "Al11": [6.88, 1.6, 2.47], "Al12": [9.56, 4.02, 7.74], "Al13": [4.34, 8.57, 5.95], "Al14": [4.89, 1.39, 5.29], "Al15": [9.99, 6.61, 9.59], "Al16": [1.63, 2.19, 6.66], "Al17": [5.8, 3.65, 0.7], "Al18": [0.41, 9.26, 9.66], "Al19": [5.21, 4.76, 3.37], "Al20": [2.48, 5.48, 3.13], "Al21": [4.63, 5.59, 9.39], "Al22": [2.87, 0.14, 8.32], "Al23": [5.43, 0.89, 10.17], "Al24": [9.54, 8.55, 4.09], "Al25": [2.09, 7.3, 8.08], "Al26": [6.61, 6.91, 7.16], "Al27": [8.11, 9.04, 8.88], "Al28": [4.19, 0.54, 2.51], "Al29": [6.11, 6.61, 1.08], "Al30": [0.45, 1.93, 9.69], "Mg31": [7.06, 9.34, 1.25], "Mg32": [1.3, 8.36, 2.09], "Mg33": [10.09, 9.68, 6.64], "Mg34": [7.19, 3.07, 5.45], "Mg35": [5.02, 8.3, 9.54], "Mg36": [2.17, 4.36, 9.06], "Mg37": [2.09, 2.47, 3.36], "Mg38": [4.05, 5.4, 6.24], "Mg39": [6.93, 9.64, 4.4], "Mg40": [0.44, 4.18, 1.06], "Mg41": [4.25, 7.99, 2.67], "Mg42": [4.82, 2.73, 8.03], "Mg43": [2.34, 0.21, 0.55], "Mg44": [2.3, 10.03, 4.06], "Mg45": [2.82, 6.97, 0.18], "O46": [9.09, 5.72, 8.35], "O47": [3.42, 5.05, -0.1], "O48": [1.19, 6.08, 9.14], "O49": [3.03, 9.58, 2.22], "O50": [10.14, 7.71, 5.7], "O51": [7.15, 3.19, 1.75], "O52": [6.05, 5.21, 0.01], "O53": [2.13, 6.29, 6.5], "O54": [0.07, 0.75, 0.32], "O55": [0.87, 3.11, 7.97], "O56": [8.77, 2.72, 4.21], "O57": [1.8, 3.33, 5.32], "O58": [7.84, 7.93, 4.11], "O59": [1.18, 5.92, 4.21], "O60": [5.8, 6.38, 2.85], "O61": [5.37, 2.8, 6.18], "O62": [1.35, 0.5, 9.12], "O63": [10.02, 5.01, 6.24], "O64": [6.7, 9.49, 9.87], "O65": [6.29, 1.48, 4.11], "O66": [3.06, 1.74, 1.6], "O67": [0.76, 8.47, 8.05], "O68": [2.63, 6.87, 2.15], "O69": [5.97, 6.66, 8.73], "O70": [1.65, 8.66, 0.1], "O71": [5.64, 9.43, 2.85], "O72": [3.16, 1.57, 7.33], "O73": [8.26, 0.61, 2.05], "O74": [6.42, 1.73, 8.91], "O75": [8.63, 5.62, 2.92], "O76": [0.89, 8.78, 4.16], "O77": [5.43, 9.94, 5.75], "O78": [9.87, 8.18, 2.36], "O79": [3.94, -0.04, 9.73], "O80": [4.83, 7.7, 0.66], "O81": [3.22, 8.86, 7.28], "O82": [6.76, 4.44, 4.1], "O83": [4.64, 3.85, 2.01], "O84": [7.59, 6.01, 5.95], "O85": [9.02, 10.15, 4.85], "O86": [0.5, 1.07, 3.29], "O87": [0.56, 0.92, 6.05], "O88": [10.03, 6.04, 0.49], "O89": [8.81, 0.24, 8.41], "O90": [9.7, 3.21, 1.79], "O91": [2.01, 4.08, 2.23], "O92": [7.96, 8.05, 7.43], "O93": [8.31, 2.92, 7.04], "O94": [5.66, 0.99, 1.31], "O95": [7.58, 7.48, 1.01], "O96": [4.03, 4.53, 8.05], "O97": [3.52, 1.23, 4.17], "O98": [3.22, 8.22, 4.66], "O99": [5.18, 7.06, 6.16], "O100": [3.52, 7.06, 9.07], "O101": [1.53, 3.05, 10.5], "O102": [9.43, 8.31, 9.82], "O103": [4.6, 2.6, 10.32], "O104": [3.79, 5.1, 4.29], "O105": [9.31, 2.89, 9.31], "N106": [7.36, 4.59, 8.66]}}, "gap_in_hse06_ev": 5.07, "gap_in_r2scan_ev": 3.99, "levels": [{"charges": "+1/0", "above_valence_edge_in_hse06_ev": 1.45, "below_conduction_edge_in_hse06_ev": 3.62, "above_valence_edge_in_r2scan_ev": 0.47}, {"charges": "0/−1", "above_valence_edge_in_hse06_ev": 2.77, "below_conduction_edge_in_hse06_ev": 2.3, "above_valence_edge_in_r2scan_ev": 1.91}, {"charges": "−1/−2", "above_valence_edge_in_hse06_ev": 2.86, "below_conduction_edge_in_hse06_ev": 2.21, "above_valence_edge_in_r2scan_ev": 1.74, "notes_on_hse06": ["Here neither charge is the lowest anywhere in the gap."]}, {"charges": "−2/−3", "above_valence_edge_in_hse06_ev": 2.17, "below_conduction_edge_in_hse06_ev": 2.9, "above_valence_edge_in_r2scan_ev": 1.42}, {"charges": "−1/−3", "above_valence_edge_in_hse06_ev": 2.52, "below_conduction_edge_in_hse06_ev": 2.55, "above_valence_edge_in_r2scan_ev": 1.58}, {"charges": "0/−3", "above_valence_edge_in_hse06_ev": 2.6, "below_conduction_edge_in_hse06_ev": 2.47, "above_valence_edge_in_r2scan_ev": 1.69}], "vertical_levels": [{"from_charge": "+1", "to_charge": "0", "above_valence_edge_in_hse06_ev": 3.34, "below_conduction_edge_in_hse06_ev": 1.73}, {"from_charge": "0", "to_charge": "+1", "above_valence_edge_in_hse06_ev": -0.38, "below_conduction_edge_in_hse06_ev": 5.45, "notes_on_hse06": ["Here it lies within the valence band."]}, {"from_charge": "0", "to_charge": "−1", "above_valence_edge_in_hse06_ev": 5.25, "below_conduction_edge_in_hse06_ev": -0.18, "notes_on_hse06": ["Here it lies within the conduction band."]}, {"from_charge": "−1", "to_charge": "0", "above_valence_edge_in_hse06_ev": 0.06, "below_conduction_edge_in_hse06_ev": 5.01}, {"from_charge": "−2", "to_charge": "−1", "above_valence_edge_in_hse06_ev": 0.51, "below_conduction_edge_in_hse06_ev": 4.56}, {"from_charge": "−2", "to_charge": "−3", "above_valence_edge_in_hse06_ev": 5.61, "below_conduction_edge_in_hse06_ev": -0.54, "notes_on_hse06": ["Here it lies within the conduction band."]}, {"from_charge": "−3", "to_charge": "−2", "above_valence_edge_in_hse06_ev": 0.76, "below_conduction_edge_in_hse06_ev": 4.31}], "u_by_charge_in_hse06_ev": {"0": 1.32, "−1": 0.09, "−2": -0.69}, "states_in_hse06": [{"charge": "+1", "unpaired_electrons": 0, "carriers": "on or beside the defect", "lowest_of_the_charges_tried_at_fermi_levels": "below 1.45 eV", "formation_energy_in_hse06_ev": 2.36, "formation_energy_in_r2scan_ev": 3.19, "correction_included_in_hse06_ev": 0.36, "bonds_of_the_added_N": "O at 1.22, Al at 1.95, Al at 2.13 Å", "new_bonds_between_anions": ["O69–N106 at 1.22 Å"], "other_minima": [{"uncorrected_energy_over_this_in_hse06_ev": 0.23, "unpaired_electrons": 0}], "unpaired_electrons_tried_in_either_method": [0, 2], "starts": {"HSE06": 2, "r²SCAN": 16}, "largest_force_ev_per_angstrom": 0.027, "relaxed_positions_of_atoms_that_moved_over_0.15_angstrom": {"Al8": [7.42, 6.25, 3.96], "Al9": [9.34, 6.29, 6.49], "Al10": [1.31, 4.97, 5.72], "Al21": [4.54, 5.4, 9.41], "Al26": [6.83, 7.05, 6.77], "Mg33": [9.7, 9.3, 6.75], "Mg35": [4.87, 8.45, 9.76], "Mg37": [2.04, 2.34, 3.19], "Mg38": [4.06, 4.54, 6.11], "O46": [9.23, 5.7, 8.2], "O57": [2.29, 3.57, 5.69], "O63": [10.17, 4.77, 6.15], "O69": [6.6, 7.12, 9.3], "O84": [7.77, 6.0, 5.77], "O87": [0.84, 1.11, 5.75], "O92": [7.94, 8.26, 7.34], "O96": [3.97, 4.38, 8.09], "O100": [3.72, 6.99, 9.08], "N106": [6.21, 6.31, 8.47]}}, {"charge": "0", "unpaired_electrons": 1, "carriers": "on or beside the defect", "lowest_of_the_charges_tried_at_fermi_levels": "above 1.45 eV and below 2.60 eV", "formation_energy_in_hse06_ev": 3.81, "formation_energy_in_r2scan_ev": 3.66, "bonds_of_the_added_N": "O at 1.39, Al at 1.87, Al at 1.92 Å", "new_bonds_between_anions": ["O69–N106 at 1.39 Å"], "atoms_with_most_spin": [{"atom": "N106", "spin": 0.73}, {"atom": "O69", "spin": 0.19, "from_the_added_atom_angstrom": 1.4, "bonds": "N at 1.39, Al at 1.89, Mg at 2.00 Å"}], "other_minima": [{"uncorrected_energy_over_this_in_hse06_ev": 0.33, "unpaired_electrons": 1}], "unpaired_electrons_tried_in_either_method": [1, 3], "starts": {"HSE06": 2, "r²SCAN": 28}, "largest_force_ev_per_angstrom": 0.021, "relaxed_positions_of_atoms_that_moved_over_0.15_angstrom": {"Al21": [4.5, 5.33, 9.42], "Al26": [6.76, 6.92, 7.02], "O69": [6.28, 7.11, 8.84], "O81": [3.33, 8.82, 7.41], "O84": [7.73, 6.06, 5.82], "O92": [8.11, 8.08, 7.32], "O96": [3.79, 4.38, 8.04], "O100": [3.64, 6.92, 9.08], "N106": [6.02, 5.83, 8.35]}}, {"charge": "−1", "unpaired_electrons": 0, "carriers": "on or beside the defect", "formation_energy_in_hse06_ev": 6.58, "formation_energy_in_r2scan_ev": 5.57, "correction_included_in_hse06_ev": 0.04, "bonds_of_the_added_N": "O at 1.53, Al at 1.87, Al at 1.90, Mg at 2.00 Å", "new_bonds_between_anions": ["O96–N106 at 1.54 Å"], "other_minima": [{"uncorrected_energy_over_this_in_hse06_ev": 0.29, "unpaired_electrons": 2}, {"uncorrected_energy_over_this_in_hse06_ev": 0.34, "unpaired_electrons": 0}], "unpaired_electrons_tried_in_either_method": [0, 2], "starts": {"HSE06": 3, "r²SCAN": 28}, "largest_force_ev_per_angstrom": 0.017, "relaxed_positions_of_atoms_that_moved_over_0.15_angstrom": {"Al6": [8.39, 2.04, 8.66], "Al8": [7.29, 6.22, 4.29], "Al9": [9.09, 6.81, 6.77], "Al12": [9.62, 4.19, 7.78], "Al14": [4.72, 1.27, 5.52], "Al15": [10.13, 6.72, 9.64], "Al16": [1.6, 2.16, 6.5], "Al20": [2.38, 5.45, 3.0], "Al21": [4.74, 5.75, 9.78], "Al22": [3.0, 0.14, 8.18], "Al23": [5.61, 0.9, 10.22], "Al26": [6.22, 6.3, 7.3], "Al27": [7.81, 8.43, 9.02], "Al29": [6.2, 6.6, 1.24], "Al30": [0.53, 1.85, 9.48], "Mg31": [7.27, 9.38, 1.32], "Mg33": [9.93, 9.63, 6.77], "Mg38": [3.84, 5.39, 6.06], "Mg40": [0.36, 4.04, 0.73], "Mg42": [5.37, 2.94, 8.28], "Mg43": [2.19, 0.27, 0.58], "Mg45": [2.69, 6.94, 0.08], "O46": [9.16, 5.89, 8.41], "O51": [7.14, 3.25, 1.95], "O52": [6.22, 5.21, 0.16], "O57": [1.7, 3.38, 5.22], "O61": [5.55, 2.44, 6.46], "O62": [1.64, 0.47, 9.21], "O64": [6.8, 9.51, 10.05], "O69": [6.47, 7.26, 8.76], "O72": [3.13, 1.35, 6.9], "O74": [6.8, 1.84, 9.28], "O77": [5.36, 9.78, 5.71], "O79": [4.24, 0.05, 9.43], "O80": [4.86, 7.4, 0.48], "O82": [6.56, 4.51, 4.4], "O84": [7.55, 6.14, 6.14], "O89": [9.54, 0.7, 8.59], "O91": [1.95, 4.06, 2.08], "O92": [8.43, 8.43, 7.39], "O93": [8.36, 3.04, 7.21], "O96": [3.89, 4.4, 7.71], "O99": [5.05, 6.9, 6.16], "O101": [1.65, 2.98, 10.35], "O104": [3.66, 5.04, 4.16], "O105": [9.53, 3.21, 9.46], "N106": [5.25, 4.93, 8.18]}}, {"charge": "−2", "unpaired_electrons": 1, "carriers": "on or beside the defect", "formation_energy_in_hse06_ev": 9.44, "formation_energy_in_r2scan_ev": 7.31, "correction_included_in_hse06_ev": 0.49, "bonds_of_the_added_N": "Al at 1.83, Al at 1.88, Mg at 2.05 Å", "atoms_with_most_spin": [{"atom": "N106", "spin": 0.84}], "other_minima": [{"uncorrected_energy_over_this_in_hse06_ev": 0.11, "unpaired_electrons": 1}], "unpaired_electrons_tried_in_either_method": [1], "starts": {"HSE06": 2, "r²SCAN": 28}, "largest_force_ev_per_angstrom": 0.024, "relaxed_positions_of_atoms_that_moved_over_0.15_angstrom": {"Al6": [8.29, 1.95, 8.51], "Al9": [9.19, 6.82, 6.72], "Al13": [4.39, 8.39, 6.01], "Al14": [4.72, 1.29, 5.46], "Al21": [4.52, 5.21, 9.32], "Al22": [3.01, 0.09, 8.27], "Al23": [5.62, 0.89, 10.17], "Al26": [6.43, 6.39, 7.28], "Al27": [7.89, 8.58, 8.96], "Al30": [0.38, 1.79, 9.52], "Mg36": [2.01, 4.22, 9.05], "Mg38": [4.01, 5.08, 6.25], "Mg40": [0.35, 4.08, 0.9], "Mg42": [5.25, 2.92, 8.11], "O50": [10.25, 7.73, 5.57], "O51": [7.09, 3.26, 1.9], "O55": [0.81, 2.96, 7.92], "O62": [1.6, 0.47, 9.22], "O64": [6.91, 9.6, 10.07], "O69": [6.52, 7.52, 8.6], "O72": [3.16, 1.29, 6.97], "O74": [6.64, 1.64, 8.88], "O76": [0.94, 8.74, 4.01], "O79": [4.18, 0.0, 9.58], "O81": [3.36, 8.71, 7.4], "O82": [6.7, 4.53, 4.26], "O84": [7.66, 6.24, 6.0], "O89": [9.52, 0.65, 8.57], "O92": [8.57, 8.45, 7.35], "O96": [3.61, 4.23, 7.98], "O99": [5.09, 6.8, 6.21], "O100": [3.73, 6.83, 9.03], "O103": [4.81, 2.63, 10.27], "O105": [9.34, 3.13, 9.4], "N106": [5.94, 4.85, 8.14]}}, {"charge": "−3", "unpaired_electrons": 0, "lowest_of_the_charges_tried_at_fermi_levels": "above 2.60 eV", "formation_energy_in_hse06_ev": 11.61, "formation_energy_in_r2scan_ev": 8.73, "correction_included_in_hse06_ev": 1.06, "bonds_of_the_added_N": "Al at 1.78, Al at 1.81, Mg at 2.00, Mg at 2.04 Å", "unpaired_electrons_tried_in_either_method": [0], "starts": {"HSE06": 1, "r²SCAN": 15}, "largest_force_ev_per_angstrom": 0.023, "relaxed_positions_of_atoms_that_moved_over_0.15_angstrom": {"Al2": [8.97, 6.79, 1.8], "Al4": [3.01, 3.44, 0.8], "Al6": [8.43, 1.86, 8.5], "Al8": [7.08, 6.37, 4.47], "Al9": [9.28, 6.75, 6.78], "Al10": [1.42, 4.83, 5.8], "Al13": [4.47, 8.39, 5.92], "Al14": [4.59, 1.26, 5.54], "Al15": [10.11, 6.64, 9.69], "Al16": [1.66, 2.26, 6.48], "Al20": [2.36, 5.38, 3.09], "Al21": [4.73, 5.4, 9.39], "Al22": [3.08, 0.1, 8.21], "Al23": [5.76, 0.86, 10.09], "Al25": [2.29, 7.29, 8.05], "Al26": [6.39, 6.32, 7.22], "Al27": [7.88, 8.48, 8.97], "Al29": [6.02, 6.73, 1.17], "Al30": [0.44, 1.74, 9.45], "Mg36": [2.01, 4.2, 8.83], "Mg37": [1.97, 2.45, 3.26], "Mg38": [4.34, 4.44, 6.19], "Mg40": [0.17, 3.99, 0.67], "Mg42": [5.92, 2.98, 8.12], "O46": [9.13, 5.81, 8.49], "O47": [3.5, 4.72, -0.42], "O48": [1.31, 6.06, 9.27], "O51": [7.07, 3.34, 2.0], "O52": [6.05, 5.36, 0.08], "O53": [2.2, 6.47, 6.49], "O55": [0.61, 2.75, 7.9], "O57": [1.33, 3.17, 4.97], "O60": [5.64, 6.41, 2.88], "O61": [5.32, 2.66, 6.28], "O62": [1.71, 0.45, 9.26], "O63": [10.29, 5.17, 6.5], "O64": [6.89, 9.49, 10.1], "O67": [0.96, 8.44, 8.08], "O69": [6.49, 7.42, 8.6], "O72": [3.13, 1.21, 6.83], "O74": [6.83, 1.31, 8.7], "O75": [8.47, 5.6, 3.04], "O76": [0.95, 8.71, 4.03], "O79": [4.27, 0.06, 9.51], "O81": [3.52, 8.69, 7.4], "O82": [6.42, 4.59, 4.47], "O83": [4.55, 3.95, 1.88], "O84": [7.79, 6.05, 6.14], "O87": [0.66, 0.8, 5.92], "O89": [9.65, 0.61, 8.54], "O91": [1.84, 4.08, 2.05], "O92": [8.62, 8.39, 7.39], "O93": [8.21, 3.04, 7.17], "O96": [2.58, 3.94, 6.94], "O99": [5.54, 7.0, 5.78], "O100": [3.73, 6.87, 9.09], "O101": [1.48, 2.96, 10.34], "O103": [5.35, 2.64, 10.08], "O104": [3.63, 4.82, 4.23], "O105": [9.33, 3.06, 9.5], "N106": [5.45, 4.9, 7.84]}}]}